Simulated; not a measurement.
{"formula": "SmPO4", "space_group": "P2_1/c", "property": "the electronic and static permittivities, Born charges and optical vibrations at Γ", "method": {"name": "the dielectric response, starting from the crystal as relaxed in B3LYP", "program": "our DFT code", "run_in": "B3LYP", "as_run": ["Our DFT code calculated the response to a field and the vibrations at Γ by perturbation theory in B3LYP, for the relaxed crystal. The force constants come from a coarser k-mesh than usual, and are corrected by the change that r²SCAN shows between the two."], "by_quantity": ["birefringence: B3LYP, of the electrons alone, at long wavelengths; in size", "refractive index: B3LYP, of the electrons alone, at long wavelengths"], "in_general": "Perturbation theory gives the electronic permittivity and, except in most magnets, the Born charges. Where it can't take the ground state's functional, another stands in. Harmonic vibrations give the ions' part. Against measurements, r²SCAN's electronic permittivity was typically 5% off (HSE06's 2%), at worst 31% high or 66% low, and the top frequency 3%. Across 120 crystals, r²SCAN's static permittivity was typically 4% off below 20, and 21% above. Our DFT code gives the electrons' response and force constants. A repeat uses VASP. Our own scripts take slopes where runs give only forces or Berry phases, impose symmetry and sum rules, find the modes, and apply Gonze and Lee's formulas.", "caveats": ["Our PAW files hold the 4f electrons of Sm in the core, as those of a trivalent ion, so its 4f moments and levels are left out unless a method treats that shell by name."]}, "notes": ["Our DFT code calculated the response to a field and the vibrations at Γ by perturbation theory in B3LYP, for the relaxed crystal. The force constants come from a coarser k-mesh than usual, and are corrected by the change that r²SCAN shows between the two."], "structure": {"cell": {"a": 6.425, "b": 6.963, "c": 8.111, "beta": 125.87}, "sites": [["Sm", "4e", 0.1902, 0.1541, 0.284], ["P", "4e", 0.3083, 0.6593, 0.1978], ["O", "4e", 0.1201, 0.6683, 0.6172], ["O", "4e", 0.1839, 0.5035, 0.2483], ["O", "4e", 0.3414, 0.5982, 0.032], ["O", "4e", 0.4161, 0.2083, 0.1231]], "relaxed_in": "B3LYP", "starting_structure": "a measured one from the Crystallography Open Database"}, "values": {"electronic_permittivity": 3.14, "static_permittivity": 11.5, "refractive_index": 1.771, "birefringence": 0.066, "lowest_optical_vibration_at_Γ_in_cm⁻¹": 85, "highest_vibration_at_Γ_without_the_longitudinal_shift_in_cm⁻¹": 1094, "highest_vibration_at_Γ_with_the_longitudinal_shift_in_cm⁻¹": 1175}, "notes_on_the_results": {"notes": ["Electronic permittivity ε∞, with the ions held: 3.06 along b, and from 3.05 to 3.29 in the plane of a and c, with a mean of 3.14. Well below the gap and above the vibrations, the mean gives a refractive index of 1.771, and the birefringence is 0.066.", "Born charges in e, as means over directions: Sm +4.02, P +3.60 (principal values +3.27, +3.43 and +4.11), O1 −1.93 (principal values −2.56, −1.74 and −1.49), O2 −1.91 (principal values −2.76, −1.87 and −1.09), O3 −1.92 (principal values −2.71, −1.82 and −1.23), O4 −1.87 (principal values −2.62, −1.90 and −1.08).", "Static permittivity, with the ions free and the cell held: 10.4 along b, and from 10.6 to 13.5 in the plane of a and c, with a mean of 11.5. Of the 8.37 that the ions add to the mean, 1.33 comes from the vibration at 199 cm⁻¹ (kinetic energy 64% O and 29% Sm), 1.30 from that at 176 cm⁻¹ (62% O, 27% Sm and 11% P) and 1.29 from that at 163 cm⁻¹ (54% O, 35% Sm and 11% P). The lowest vibration that adds 0.1 or more is at 92 cm⁻¹ (86% Sm and 11% O), and adds 0.15. The polar vibrations' mean frequency, weighted by what each adds and taken over inverse squares, is 167 cm⁻¹.", "Optical vibrations at Γ, without the longitudinal shift, run from 85 to 1094 cm⁻¹, and number 69. The lowest one's kinetic energy is 88% Sm, and the highest one's 58% O and 42% P. With the field that a long polar wave brings, the highest frequency in any direction is 1175 cm⁻¹."]}, "run_times": {"this_calculation": ["Our DFT code, B3LYP DFPT Γ-point phonons with their ground state (24 atoms, 12 k-points): 45 min on 16 vCPUs (Intel Xeon).", "Our DFT code, r²SCAN DFPT Γ-point phonons with their ground state, 2 runs (24 atoms): 2.3 min (12 k-points) and 8.5 min (36 k-points) on 16 vCPUs.", "Our DFT code, B3LYP single point (24 atoms, 12 k-points): 61 s on 16 vCPUs (AMD EPYC).", "Our DFT code, B3LYP DFPT permittivity and Born charges with their ground state (24 atoms, 12 k-points): 5.4 min on 16 vCPUs (AMD EPYC).", "Together these used 16 vCPU-hours."]}}